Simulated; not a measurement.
{"formula": "LaY2Rh", "space_group": "Cmcm", "property": "plasma frequency and Fermi velocity", "method": {"name": "r²SCAN", "program": "The DFT code and BoltzTraP2 26.3.1", "known_error": "In our tests on 28 metals, its plasma frequencies missed the measured ones by 13% in the median and were mostly too high, most of all in the magnets Fe and FeSn, at 1.7 and 2.6 times the measured."}, "notes": ["BoltzTraP2 interpolated the bands from 1085 irreducible k-points. The sums over the Fermi surface are at 300 K, without spin–orbit coupling. The plasma frequency is Drude's, unscreened. All electrons are taken to have one mean free path λ, which isn't calculated. Correlations that make electrons heavier are left out.", "These are the figures of the magnetic order that is given, and can change much with that order."], "caution": "The crystal's structure or ground state is in some doubt; see the notes after the results.", "values": {"plasma_frequency_eV": 2.41, "rms_fermi_velocity_1e5_m_per_s": 2.38, "resistivity_times_mean_free_path_1e-16_ohm_m2": 22.2, "lowest_plasma_frequency_eV": 1.98, "highest_plasma_frequency_eV": 2.8, "resistivity_times_mean_free_path_along_best_axis_1e-16_ohm_m2": 16.8, "resistivity_times_mean_free_path_along_worst_axis_1e-16_ohm_m2": 31.3, "spin_polarisation_of_current_percent": -15}, "structure": {"cell": {"a": 3.806, "b": 12.494, "c": 9.744}, "sites": [["La", "4c", 0, 0.0826, 0.25], ["Y", "8f", 0, 0.3568, 0.0715], ["Rh", "4c", 0, 0.7523, 0.25]], "relaxed_in": "r²SCAN", "starting_structure": "a calculated one from the Alexandria database"}, "ground_state": {"method": "r²SCAN", "program": "dft", "energy_above_hull_meV_per_atom": 41, "magnetic_order": "ferromagnetic", "kind_of_order_is_decided_in_this_method": false}, "notes_on_the_results": {"notes": ["The plasma frequency is 2.80 eV along c, 2.38 along a and 1.98 along b, with a root mean square of 2.41.", "The resistivity times λ is 16.8 × 10⁻¹⁶ Ω m² along c, 22.8 along a and 31.3 along b, with a harmonic mean of 22.2.", "The mean plasma frequency is 1.57 eV for the majority spin and 1.83 eV for the minority spin, which add in squares. In these sums the two spins have 0.61 and 0.52 states per eV and atom, with root-mean-square velocities of 2.11 and 2.65 × 10⁵ m/s. With one relaxation time, the current's spin polarisation is 15%, in favour of the minority spin.", "The remaining notes are on the crystal's structure and ground state.", "Another structure of this formula, one from Alexandria in space group Pnma, lies 40 meV per atom below the crystal.", "The magnetic order is undecided, since a rougher run with opposed spins, which are slight within the atomic spheres, ended near or below parallel spins and wasn't followed up. DFT often gives a metal weak moments that the real one lacks, so this one's may not be real."]}, "run_times": {"this_property": ["r²SCAN single point with band energies, 8 runs (8 atoms, 432 k-points, spin-polarised): from 41 s (bands at 420 k-points) to 2.2 min (bands at 542 k-points) on 16 vCPUs, summing to 10 min.", "BoltzTraP2, band interpolation and Boltzmann transport, 4 runs (8 atoms, 17 bands): from 4 s (68 irreducible k-points) to 12 s (1,085 irreducible k-points) on 4 vCPUs (AMD EPYC), summing to 26 s.", "Together these used 2.7 vCPU-hours."]}}